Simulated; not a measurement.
{"formula": "RbSn2(AsO4)3", "space_group": "R-3c", "property": "infrared spectrum", "method": {"name": "r²SCAN, from the harmonic vibrations at Γ and the Born charges", "program": "dft", "known_error": "In our tests of r²SCAN on 200 measured infrared and Raman lines of 41 crystals, half of the frequencies were within 1.6% and nine in ten within 7%, soft ones worst, but no intensity was compared with a measurement."}, "notes": ["By symmetry, the optical modes are 8A1g + 17Eg, seen in Raman spectra alone; 9A2u + 18Eu, seen in infrared spectra alone; and 9A1u + 9A2g, seen in neither.", "Only a few kinds of bond are examined in naming a mode's motion, so it may also stretch others.", "The lines are at their harmonic, transverse frequencies, and a negative one is imaginary. Stability away from Γ wasn't calculated. Intensities are areas, averaged over directions and for a mole of the formula as it's written. A relative one has the largest as 100, and is null where symmetry forbids the line. Brackets give the direction of the field that is absorbed. Only the main shares of the kinetic energy are given.", "The values leave out spin–orbit coupling.", "The remaining notes are on the crystal's structure and ground state.", "The gap in r²SCAN is typically 20 to 30% too narrow, by our tests."], "caution": "Some of these results are doubtful; see the notes after them.", "values": {"infrared_active_lines": 27, "strongest_line_cm-1": null, "as_calculated_for_the_unstable_structure": {"strongest_line_cm-1": 893, "its_intensity_km_per_mol": 2706, "total_intensity_km_per_mol": 11906, "highest_polar_longitudinal_frequency_cm-1": 1008, "lines": [{"frequency_cm-1": -83, "symmetry": "A2g", "relative_intensity": null, "raman_active": false, "kinetic_energy": "O 96%", "motion": "turns AsO₄ groups"}, {"frequency_cm-1": 47, "symmetry": "Eu (⊥ c)", "relative_intensity": 0, "raman_active": false, "kinetic_energy": "Rb 92%"}, {"frequency_cm-1": 47, "symmetry": "A2u (∥ c)", "relative_intensity": 0, "raman_active": false, "kinetic_energy": "O 93%", "motion": "turns AsO₄ groups"}, {"frequency_cm-1": 53, "symmetry": "Eg", "relative_intensity": null, "raman_active": true, "kinetic_energy": "O 89%", "motion": "turns AsO₄ groups"}, {"frequency_cm-1": 58, "symmetry": "Eu (⊥ c)", "relative_intensity": 0, "raman_active": false, "kinetic_energy": "Rb 89%"}, {"frequency_cm-1": 98, "symmetry": "Eg", "relative_intensity": null, "raman_active": true, "kinetic_energy": "O 70%, As 25%", "motion": "shifts AsO₄ groups"}, {"frequency_cm-1": 98, "symmetry": "Eu (⊥ c)", "relative_intensity": 0, "raman_active": false, "kinetic_energy": "O 71%, As 20%"}, {"frequency_cm-1": 108, "symmetry": "A1u", "relative_intensity": null, "raman_active": false, "kinetic_energy": "Rb 79%"}, {"frequency_cm-1": 111, "symmetry": "Eg", "relative_intensity": null, "raman_active": true, "kinetic_energy": "Sn 62%, As 21%, O 17%"}, {"frequency_cm-1": 113, "symmetry": "A1g", "relative_intensity": null, "raman_active": true, "kinetic_energy": "Sn 56%, O 25%, As 19%"}, {"frequency_cm-1": 121, "symmetry": "A2u (∥ c)", "relative_intensity": 0, "raman_active": false, "kinetic_energy": "Rb 64%, O 16%"}, {"frequency_cm-1": 140, "symmetry": "A1g", "relative_intensity": null, "raman_active": true, "kinetic_energy": "O 74%, As 25%"}, {"frequency_cm-1": 142, "symmetry": "Eu (⊥ c)", "relative_intensity": 0, "raman_active": false, "kinetic_energy": "As 33%, O 33%, Sn 30%"}, {"frequency_cm-1": 142, "symmetry": "Eg", "relative_intensity": null, "raman_active": true, "kinetic_energy": "O 47%, As 42%", "motion": "shifts AsO₄ groups"}, {"frequency_cm-1": 144, "symmetry": "A2g", "relative_intensity": null, "raman_active": false, "kinetic_energy": "As 50%, O 28%, Sn 22%", "motion": "shifts AsO₄ groups"}, {"frequency_cm-1": 146, "symmetry": "Eg", "relative_intensity": null, "raman_active": true, "kinetic_energy": "O 65%, As 19%, Sn 16%"}, {"frequency_cm-1": 151, "symmetry": "A2u (∥ c)", "relative_intensity": 1, "raman_active": false, "kinetic_energy": "O 47%, As 29%, Rb 24%"}, {"frequency_cm-1": 158, "symmetry": "A2g", "relative_intensity": null, "raman_active": false, "kinetic_energy": "O 73%, As 16%"}, {"frequency_cm-1": 166, "symmetry": "A1u", "relative_intensity": null, "raman_active": false, "kinetic_energy": "O 57%, As 27%, Rb 16%"}, {"frequency_cm-1": 170, "symmetry": "Eu (⊥ c)", "relative_intensity": 6, "raman_active": false, "kinetic_energy": "O 83%", "motion": "turns AsO₄ groups"}, {"frequency_cm-1": 184, "symmetry": "Eu (⊥ c)", "relative_intensity": 12, "raman_active": false, "kinetic_energy": "O 79%", "motion": "turns AsO₄ groups"}, {"frequency_cm-1": 198, "symmetry": "A1u", "relative_intensity": null, "raman_active": false, "kinetic_energy": "O 79%, Sn 19%"}, {"frequency_cm-1": 199, "symmetry": "A2u (∥ c)", "relative_intensity": 13, "raman_active": false, "kinetic_energy": "O 69%, Sn 25%"}, {"frequency_cm-1": 201, "symmetry": "Eu (⊥ c)", "relative_intensity": 10, "raman_active": false, "kinetic_energy": "Sn 52%, O 36%"}, {"frequency_cm-1": 209, "symmetry": "A2g", "relative_intensity": null, "raman_active": false, "kinetic_energy": "Sn 50%, O 34%, As 16%"}, {"frequency_cm-1": 213, "symmetry": "Eg", "relative_intensity": null, "raman_active": true, "kinetic_energy": "Sn 48%, O 42%"}, {"frequency_cm-1": 225, "symmetry": "A1g", "relative_intensity": null, "raman_active": true, "kinetic_energy": "O 87%", "motion": "bends AsO₄ groups"}, {"frequency_cm-1": 227, "symmetry": "Eu (⊥ c)", "relative_intensity": 1, "raman_active": false, "kinetic_energy": "O 82%", "motion": "bends AsO₄ groups"}, {"frequency_cm-1": 228, "symmetry": "A1u", "relative_intensity": null, "raman_active": false, "kinetic_energy": "Sn 53%, O 42%"}, {"frequency_cm-1": 259, "symmetry": "Eg", "relative_intensity": null, "raman_active": true, "kinetic_energy": "O 82%"}, {"frequency_cm-1": 297, "symmetry": "Eg", "relative_intensity": null, "raman_active": true, "kinetic_energy": "O 85%", "motion": "bends AsO₄ groups"}, {"frequency_cm-1": 298, "symmetry": "Eu (⊥ c)", "relative_intensity": 0, "raman_active": false, "kinetic_energy": "O 71%, As 26%"}, {"frequency_cm-1": 303, "symmetry": "Eu (⊥ c)", "relative_intensity": 30, "raman_active": false, "kinetic_energy": "O 89%", "motion": "bends AsO₄ groups"}, {"frequency_cm-1": 311, "symmetry": "Eg", "relative_intensity": null, "raman_active": true, "kinetic_energy": "O 66%, As 27%"}, {"frequency_cm-1": 319, "symmetry": "A2g", "relative_intensity": null, "raman_active": false, "kinetic_energy": "O 49%, As 47%"}, {"frequency_cm-1": 330, "symmetry": "A2u (∥ c)", "relative_intensity": 20, "raman_active": false, "kinetic_energy": "O 78%, As 21%", "motion": "bends AsO₄ groups"}, {"frequency_cm-1": 331, "symmetry": "Eu (⊥ c)", "relative_intensity": 0, "raman_active": false, "kinetic_energy": "O 72%, As 28%", "motion": "bends AsO₄ groups"}, {"frequency_cm-1": 339, "symmetry": "A1g", "relative_intensity": null, "raman_active": true, "kinetic_energy": "O 89%", "motion": "bends AsO₄ groups"}, {"frequency_cm-1": 344, "symmetry": "A1u", "relative_intensity": null, "raman_active": false, "kinetic_energy": "O 51%, As 49%"}, {"frequency_cm-1": 354, "symmetry": "Eg", "relative_intensity": null, "raman_active": true, "kinetic_energy": "O 75%, As 16%", "motion": "bends AsO₄ groups"}, {"frequency_cm-1": 355, "symmetry": "A1u", "relative_intensity": null, "raman_active": false, "kinetic_energy": "O 81%", "motion": "bends AsO₄ groups"}, {"frequency_cm-1": 359, "symmetry": "Eu (⊥ c)", "relative_intensity": 1, "raman_active": false, "kinetic_energy": "O 43%, As 38%, Sn 19%"}, {"frequency_cm-1": 363, "symmetry": "A2u (∥ c)", "relative_intensity": 10, "raman_active": false, "kinetic_energy": "Sn 35%, As 34%, O 31%"}, {"frequency_cm-1": 365, "symmetry": "A2g", "relative_intensity": null, "raman_active": false, "kinetic_energy": "O 83%, As 17%", "motion": "bends AsO₄ groups"}, {"frequency_cm-1": 380, "symmetry": "Eg", "relative_intensity": null, "raman_active": true, "kinetic_energy": "O 58%, As 31%", "motion": "bends AsO₄ groups"}, {"frequency_cm-1": 393, "symmetry": "A1g", "relative_intensity": null, "raman_active": true, "kinetic_energy": "O 39%, As 31%, Sn 30%"}, {"frequency_cm-1": 399, "symmetry": "Eu (⊥ c)", "relative_intensity": 10, "raman_active": false, "kinetic_energy": "O 87%", "motion": "bends AsO₄ groups"}, {"frequency_cm-1": 406, "symmetry": "Eg", "relative_intensity": null, "raman_active": true, "kinetic_energy": "O 85%", "motion": "bends AsO₄ groups"}, {"frequency_cm-1": 411, "symmetry": "A1g", "relative_intensity": null, "raman_active": true, "kinetic_energy": "O 99%", "motion": "bends AsO₄ groups"}, {"frequency_cm-1": 416, "symmetry": "A1u", "relative_intensity": null, "raman_active": false, "kinetic_energy": "O 94%", "motion": "bends AsO₄ groups"}, {"frequency_cm-1": 461, "symmetry": "A2u (∥ c)", "relative_intensity": 5, "raman_active": false, "kinetic_energy": "O 67%, As 32%", "motion": "bends AsO₄ groups"}, {"frequency_cm-1": 484, "symmetry": "Eg", "relative_intensity": null, "raman_active": true, "kinetic_energy": "O 65%, As 29%", "motion": "bends AsO₄ groups"}, {"frequency_cm-1": 499, "symmetry": "Eu (⊥ c)", "relative_intensity": 14, "raman_active": false, "kinetic_energy": "O 65%, As 27%", "motion": "bends AsO₄ groups"}, {"frequency_cm-1": 512, "symmetry": "A2g", "relative_intensity": null, "raman_active": false, "kinetic_energy": "O 65%, As 25%", "motion": "bends AsO₄ groups"}, {"frequency_cm-1": 812, "symmetry": "Eg", "relative_intensity": null, "raman_active": true, "kinetic_energy": "O 85%", "motion": "stretches As–O antisymmetrically"}, {"frequency_cm-1": 816, "symmetry": "Eu (⊥ c)", "relative_intensity": 15, "raman_active": false, "kinetic_energy": "O 85%", "motion": "stretches As–O antisymmetrically"}, {"frequency_cm-1": 857, "symmetry": "Eu (⊥ c)", "relative_intensity": 92, "raman_active": false, "kinetic_energy": "O 86%", "motion": "stretches As–O antisymmetrically"}, {"frequency_cm-1": 859, "symmetry": "A1g", "relative_intensity": null, "raman_active": true, "kinetic_energy": "O 88%", "motion": "stretches As–O antisymmetrically"}, {"frequency_cm-1": 860, "symmetry": "Eg", "relative_intensity": null, "raman_active": true, "kinetic_energy": "O 86%", "motion": "stretches As–O antisymmetrically"}, {"frequency_cm-1": 868, "symmetry": "A2u (∥ c)", "relative_intensity": 95, "raman_active": false, "kinetic_energy": "O 85%", "motion": "stretches As–O antisymmetrically"}, {"frequency_cm-1": 887, "symmetry": "Eg", "relative_intensity": null, "raman_active": true, "kinetic_energy": "O 86%", "motion": "stretches As–O antisymmetrically"}, {"frequency_cm-1": 893, "symmetry": "Eu (⊥ c)", "relative_intensity": 100, "raman_active": false, "kinetic_energy": "O 86%", "motion": "stretches As–O antisymmetrically"}, {"frequency_cm-1": 906, "symmetry": "A2g", "relative_intensity": null, "raman_active": false, "kinetic_energy": "O 85%", "motion": "stretches As–O antisymmetrically"}, {"frequency_cm-1": 932, "symmetry": "A1u", "relative_intensity": null, "raman_active": false, "kinetic_energy": "O 95%", "motion": "stretches As–O"}, {"frequency_cm-1": 944, "symmetry": "Eu (⊥ c)", "relative_intensity": 1, "raman_active": false, "kinetic_energy": "O 98%", "motion": "stretches As–O symmetrically"}, {"frequency_cm-1": 945, "symmetry": "Eg", "relative_intensity": null, "raman_active": true, "kinetic_energy": "O 98%", "motion": "stretches As–O symmetrically"}, {"frequency_cm-1": 974, "symmetry": "A1g", "relative_intensity": null, "raman_active": true, "kinetic_energy": "O 99%", "motion": "stretches As–O symmetrically"}, {"frequency_cm-1": 1000, "symmetry": "A2g", "relative_intensity": null, "raman_active": false, "kinetic_energy": "O 87%", "motion": "stretches As–O antisymmetrically"}, {"frequency_cm-1": 1003, "symmetry": "A1u", "relative_intensity": null, "raman_active": false, "kinetic_energy": "O 90%", "motion": "stretches As–O"}, {"frequency_cm-1": 1008, "symmetry": "A2u (∥ c)", "relative_intensity": 0, "raman_active": false, "kinetic_energy": "O 87%", "motion": "stretches As–O antisymmetrically"}]}}, "structure": {"cell": {"a": 8.787, "c": 24.876}, "sites": [["Rb", "6b", 0, 0, 0], ["Sn", "12c", 0, 0, 0.1512], ["As", "18e", 0.2797, 0, 0.25], ["O", "36f", 0.0344, 0.1929, 0.9012], ["O", "36f", 0.0754, 0.2183, 0.1968]], "relaxed_in": "r²SCAN", "starting_structure": "a calculated one from the Materials Cloud three-dimensional crystals database, as copied in the data set Massive Atomic Diversity"}, "ground_state": {"method": "r²SCAN", "program": "dft", "energy_above_hull_meV_per_atom": 11, "magnetic_order": "none"}, "notes_on_the_results": {"notes": ["The second strongest line, at 868 cm⁻¹, is 95% as strong as the strongest, so a small error could make them change places. No line or strength counts as a value, since the structure is unstable.", "The Born charges, as means over directions and each element's atoms, are 1.28 for Rb, 4.64 for Sn, 3.69 for As and −1.80 for O. A line's dipole needn't follow from the mean Born charges, since their principal values run from −3.40 to −1.01 for O.", "An imaginary frequency means that in r²SCAN the crystal would distort along that vibration. Moving the atoms along the vibration at 83i cm⁻¹ would lower the space group to R-3.", "The remaining notes are on the crystal's structure and ground state.", "The crystal lies 11 meV per atom above another structure of this formula, one built by analogy with a form of RbSn₂P₃O₁₂, in space group R-3."]}, "run_times": {"this_property": ["r²SCAN DFPT Γ-point phonons, permittivity and Born charges with their ground state (36 atoms, 25 k-points, further k-points of its own for the field's response): 2.7 min on 16 vCPUs (Intel Xeon)."]}}